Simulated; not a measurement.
{"formula": "CuHPO4", "space_group": "R-3", "property": "lattice thermal conductivity", "of": {"temperature_K": 600}, "method": {"name": "the phonons' Boltzmann equation with three-phonon, four-phonon and isotope scattering but none by spins, and wave-like tunnelling between branches, on forces from r²SCAN", "program": "The DFT code, phono3py 4.13 and FourPhonon 1.3, with our own scripts for the force constants", "known_error": "In our tests near 300 K, some in PBEsol, crystals that were too anharmonic for this method or had imaginary modes came out at 0.3 to 4 times the measured value."}, "notes": ["The forces are those of the antiferromagnetic state that was calculated, at 0 K. Heat that the spins carry is left out, and so is their scattering of phonons. That scattering would lower the lattice's part, above all where the spins are disordered. In our test at 300 K, MnF₂, MnO and MnTe, and NiO and Fe₂O₃ with a U, came out at 0.7 to 1.4 times their measured conductivities, but Cr₂O₃ at 3.4 times.", "An element's sites are numbered in the order in which the structure lists them.", "Wavevectors q are in the reciprocal axes of the conventional cell. After ≡ comes the shortest equivalent one.", "The remaining notes are on the crystal's structure and ground state.", "r²SCAN can choose the wrong magnetic order, or give one to a crystal that really has none."], "caution": "Some of these results are doubtful; see the notes after them.", "values": {"conductivity_W_per_m_K": null}, "structure": {"cell": {"a": 16.051, "c": 6.656}, "sites": [["Cu", "18f", 0.0111, 0.2625, 0.1769], ["H", "18f", 0.0239, 0.8574, 0.2943], ["P", "18f", 0.0655, 0.4997, 0.2494], ["O", "18f", 0.0091, 0.6057, 0.7205], ["O", "18f", 0.025, 0.5658, 0.3095], ["O", "18f", 0.0464, 0.1788, 0.7263], ["O", "18f", 0.085, 0.234, 0.3632]], "relaxed_in": "r²SCAN", "starting_structure": "a measured one from the Crystallography Open Database"}, "ground_state": {"method": "r²SCAN", "program": "dft", "energy_above_hull_meV_per_atom": 0, "magnetic_order": "antiferromagnetic"}, "notes_on_the_results": {"notes": ["The conductivity isn't settled, since the calculation gives its phonons a mean width of 11.8% of their frequencies, which is too wide for the method, whose limit is 8%. That width may be the method's error, since the crystal has stiff bonds, with phonons up to 3380 cm⁻¹, and where such bonds swing, as in a molecular ion, this method can overstate four-phonon scattering. Without four-phonon scattering, whose calculated rates are unsure once they are so high, the mean width would be 3.2%. The fitted force constants give no imaginary phonon.", "The solution itself came to 1.54 W/(m K), as a mean over directions. That and the figures below may be far off, and count as no values. In our tests, crystals that were too anharmonic mostly came out at 0.4 to 0.9 times their measured conductivities, but CuI at 4 times. The force constants were fitted to the forces in 24 randomly displaced supercells, with Born charges found by perturbation theory with PBEsol+U, on the crystal as relaxed in that, with a U of 7 eV on Cu.", "By direction, the solution came to 1.51 W/(m K) in the plane of a and b, and 1.61 along c.", "The heat capacity is 2.86 MJ/(m³ K). In displacements as large as classical thermal motion's, the cubic forces are 21% of the harmonic ones. The strongest bonds set that figure, which says little of a loosely held atom. Over all the modes, most of which carry little heat, the phonons' widths are on average 11.8% of their frequencies, and would be 3.2% without four-phonon scattering. Four-phonon collisions make 31% of the scattering of those that carry the heat.", "Half of the heat is carried by phonons below 43 cm⁻¹, and nine tenths below 129, in a spectrum that reaches 3380 and whose widest gap runs from 1208 to 3303. Half is carried by free paths of over 13 nm, in modes that hold 0.39% of the heat capacity. Half is carried by phonons that are faster than 2.9 km/s, and half by those that live longer than 4.2 ps. These medians follow whichever modes still carry the heat, so more scattering can raise them.", "By frequency, in steps of 50 cm⁻¹ from zero, the shares of the heat are 56, 31, 4, 2, 2 and 1%, with 4% above 300. By branch, counted from the lowest at each wavevector, the first 6 carry 27, 33, 22, 1, 2 and 1%, and the other 120 together 13%.", "These are the 8 modes with the largest shares of the heat on this mesh of 135 wavevectors, each with its number of equivalent wavevectors, its frequency, speed and lifetime, and their joint share: branch 2 at q = (1/3, 0, 0), ×6, 28 cm⁻¹, 3.6 km/s, 11 ps, 9.5%; branch 3 at q = (1/3, 0, 0), ×6, 41 cm⁻¹, 4.3 km/s, 5.1 ps, 6.2%; branch 1 at q = (1/3, 0, 0), ×6, 23 cm⁻¹, 2.9 km/s, 9.6 ps, 5.5%; branch 2 at q = (0, 1/3, 1/5), ×6, 42 cm⁻¹, 3.1 km/s, 6.8 ps, 4.6%; branch 2 at q = (0, 0, 1/5), ×2, 31 cm⁻¹, 3.0 km/s, 16 ps, 4.6%; branch 1 at q = (0, 0, 1/5), ×2, 31 cm⁻¹, 3.0 km/s, 16 ps, 4.6%; branch 3 at q = (0, 1/3, 1/5), ×6, 58 cm⁻¹, 4.1 km/s, 3.1 ps, 3.7%; branch 3 at q = (1/3, 0, 1/5), ×6, 59 cm⁻¹, 3.6 km/s, 4.0 ps, 3.7%. The modes nearest Γ also stand for the longer waves that the mesh misses, so their shares, and those of the lowest frequencies, depend on the mesh. The four-phonon rates are sampled at random, so the lifetime and share of a mode that is scattered mostly that way can be far off.", "It would be 32% higher without four-phonon scattering, the same with one isotope of each element, and 1% higher by relaxation times. Tunnelling between modes gives 43% of it, or 0.66 W/(m K), which is left out of the shares of the heat above. Our own correction for the longest sound waves, which phono3py's mesh samples poorly, gives 13% of the conductivity. In grains of 100 nm, whose walls scatter every phonon, it is 1.39 W/(m K), or 90% as much. That includes 0.66 W/(m K) of tunnelling, which was calculated again with the walls' scattering added to the modes' widths. Of the heat in those grains, tunnelling aside, half is carried below 49 cm⁻¹ and nine tenths below 170, and the lowest three branches carry 79%. With tunnelling, the conductivity within such a grain is 1.38 W/(m K) along a, 1.38 along b and 1.41 along c. Tunnelling isn't calculated again for the mean values without four-phonon scattering and with one isotope of each element, but is held at 0.66 W/(m K).", "By the fitted force constants, the lowest optical mode at Γ is 80 cm⁻¹, moving the atoms mostly perpendicular to c, with 55% of its kinetic energy on O (18% on O2 and 17% on O4), 24% on P and 21% on Cu; and the lowest mode of the waves that double the cell, at q = (0, 1/2, 1) ≡ (1/2, 1/2, 0), is 37 cm⁻¹, moving the atoms mostly perpendicular to c, with 42% of its kinetic energy on O (11% on O2 and 10% on O4), 38% on Cu and 19% on P. Under 40 cm⁻¹ the fit can be off by tens of cm⁻¹, and can hide a weak instability. A mode can be low because its atoms are heavy, so these shares needn't show which atom is held most loosely.", "At 600 K its phonons are strongly damped. Heat then also shifts their frequencies, which is left out, and can change the value by a third or more. The widths and the four-phonon share may be too high, and the conductivity too low, since the crystal has stiff bonds, with phonons up to 3380 cm⁻¹, and where such bonds swing, as in a molecular ion, this method can overstate four-phonon scattering. Hydrogen's zero-point motion is large, and its effect on the force constants is left out. In our test, r²SCAN gave LiH 1.5 times its measured conductivity, and NaH 3 times a pressed pellet's.", "A separate calculation of its harmonic spectrum, by frozen waves, found no imaginary mode at its own wavevectors.", "The remaining notes are on the crystal's structure and ground state.", "Without a U, the gap in r²SCAN of a compound with moments on an open d shell can be several times too narrow."]}, "run_times": {"this_property": ["Drawing of randomly displaced supercells: 13 s on 4 vCPUs (Intel Xeon).", "r²SCAN single point, 26 runs (spin-polarised): from 63 s (252 atoms, 2 k-points) to 6.8 min (252 atoms, 12 k-points) on 16 vCPUs (Intel Xeon), summing to 90 min.", "r²SCAN single point, 2 runs (420 atoms, 2×2×2 k-mesh, spin-polarised): 6.7 to 6.9 min each on 32 vCPUs (Intel Xeon).", "PBEsol+U single point, 3 runs (84 atoms, spin-polarised): from 20 s (54 k-points) to 33 s (3×3×3 k-mesh) on 16 vCPUs, summing to 82 s.", "PBEsol+U search for the lowest filling of the orbitals (84 atoms, 4 k-points, spin-polarised, light settings): 1.9 min on 4 vCPUs (Intel Xeon).", "PBEsol+U relaxation (84 atoms, 3×3×3 k-mesh, spin-polarised, 8 steps): 71 s on 16 vCPUs (Intel Xeon).", "PBEsol+U single point with band energies, 2 runs (84 atoms, 54 k-points, spin-polarised): 37 s (bands at 15 k-points) and 94 s (bands at 23 k-points) on 16 vCPUs.", "PBEsol+U DFPT permittivity and Born charges with their ground state (84 atoms, 3×3×3 k-mesh, further k-points of its own for the field's response, spin-polarised): 2.6 min on 16 vCPUs (Intel Xeon).", "phono3py and FourPhonon, phonon Boltzmann transport with three-phonon scattering and randomly sampled four-phonon processes, after a fit of force constants to given forces (42 atoms, 135 three-phonon q-points): 10 min on 16 vCPUs (AMD EPYC).", "Together these used 36 vCPU-hours."]}}